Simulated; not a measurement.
{"formula": "LaCuOSe", "space_group": "P4/nmm", "property": "point defect", "of": {"defect": "Mg on Cu's site"}, "method": {"name": "r²SCAN supercell at one k-point, searched from several starting structures in PBEsol, corrected for its size, and set against HSE06's band edges", "program": "VASP 6.6.1, with our DFT code for the band edges and the permittivity, and pydefect 0.10.1 for the correction", "known_error": "Twenty donors' levels were 0.15 eV from measured ones on average, but the seven deeper than 0.1 eV were 0.4 off and the worst 1.4; formation energies were 0.5 eV off for Schottky and Frenkel pairs, nearly all in halides, and a like calculation of neutral oxygen vacancies was 0.8 eV off."}, "notes": ["Charges from +1 to −1 were calculated, in a supercell of 64 atoms whose images lie 11.5 Å apart. There, at one mean-value k-point, away from Γ, VASP relaxed twelve defect structures with PBEsol, and then, with r²SCAN, the best at each charge that the defect held. A relaxation stops, often at its first step in the second functional, once it is predicted to gain under 4 meV more in the first or 8 meV in the second, and that gain is counted. One that runs out of steps may have up to 50 meV left. The size correction (after Kumagai and Oba) uses a static permittivity of 17 to 21 by axis.", "O₂ is taken as no richer than at 1000 K and 1 bar, and all else is at 0 K.", "This Mg has its usual valence at a charge of +1, so at −1 the last electrons may be trapped on the host's atoms beside it, or lie in its own 3s shell. Only the nearest neighbours are listed, so longer bonds may be left out. HSE06 often makes so wide a gap too narrow, by a few tenths of an eV or, in the widest, by over 2 eV, so levels may lie further from one edge or both than is given, and one just inside the true gap may be missed. The edges' error also passes into the formation energies of charged states, and of those with a shallow or localised carrier.", "The remaining notes are on the crystal's structure and ground state.", "r²SCAN puts Cu's and Ag's filled d levels too high, so such a compound's gap is typically 0.6 to 1.1 eV too narrow, and can close."], "caution": "Some of these results are doubtful; see the notes after them.", "structure": {"origin_choice": 2, "cell": {"a": 4.057, "c": 8.815}, "sites": [["La", "2c", 0.25, 0.25, 0.3596], ["Cu", "2a", 0.75, 0.25, 0], ["O", "2b", 0.75, 0.25, 0.5], ["Se", "2c", 0.25, 0.25, 0.8331]], "relaxed_in": "r²SCAN", "starting_structure": "a measured one from the Crystallography Open Database"}, "values": {"host_band_gap_eV": 2.71, "stable_charges": [1, -1], "further_charges_may_be_stable": true, "transition_levels": [{"charges": "+1/-1", "above_valence_band_eV": 2.23, "below_conduction_band_eV": 0.49}], "formation_energy_with_fermi_level_at_valence_band_top_eV": {"+1": 0.46, "-1": 4.92}, "formation_energy_with_fermi_level_in_mid_gap_eV": 1.82, "growth_for_these_energies": {"favours_the_defect": "most", "chemical_potentials_from_elements_at_0_K_eV": {"Mg": -2.65, "Cu": 0.0}, "in_equilibrium_with": ["elemental Cu", "solid MgO from the Materials Project", "solid La₃CuO₂Se₃ (structure by analogy)"]}}, "ground_state": {"method": "r²SCAN", "program": "our DFT code", "energy_above_hull_meV_per_atom": 0, "magnetic_order": "none"}, "notes_on_the_results": {"notes": ["Aligned by the mean electrostatic potential, HSE06's valence-band top lies 0.59 eV below r²SCAN's, and its conduction-band bottom 0.26 eV above r²SCAN's, whose gap is 1.86 eV with the supercell's settings. Unless it is said below, a deep level stays put while those edges move, so its depth changes by that edge's shift.", "The level (+1/−1) is where those two charges cross, but the charge 0 may be stable between them, since the search for a trapped electron found only one that has at most a quarter of its orbital on any one atom, and whose depth this method can't give. The charge of −1 may not be stable at all, since the state at a charge of 0 may lie lower.", "At a charge of +1, it has 4 Se at 2.52 Å and 4 Cu at 2.99 Å, where Cu had 4 Se at 2.51 Å and 4 Cu at 2.87 Å. At a charge of −1, it has 5 Cu at 2.55 to 3.31 Å, 4 Se at 2.57 to 2.70 Å and 1 La at 3.55 Å, where Cu had 4 Se at 2.51 Å and 4 Cu at 2.87 Å, and lies 0.4 Å off the site, and one Cu atom has moved 1.2 Å towards the defect's site.", "Much of the conduction-band bottom lies on La, whose 4f levels r²SCAN misplaces, so the defect's levels are less sure than usual.", "These further numbers aren't settled. A state at a charge of 0 isn't counted, since a carrier might trap itself more deeply. If it is counted, then by r²SCAN's own states, at +1, 0 and −1, the metastable (+1/0) lies 0.41 eV below the conduction-band bottom. At a charge of 0 the search for a trapped electron found one that is bound by 0.13 eV, but only 22% of it lies on its leading atom. The distortion that traps the electron costs 0.75 eV, so that its light would peak at 1.83 eV."]}, "run_times": {"this_property": ["Our DFT code, r²SCAN single point (8 atoms, 64 k-points): 8 s on 4 vCPUs (AMD EPYC).", "Our DFT code, HSE06 single point with band energies (8 atoms, 64 k-points, bands at 2 k-points): 39 s on 16 vCPUs (AMD EPYC).", "Our DFT code, r²SCAN single point with band energies (8 atoms, 128 k-points, bands at 4 k-points): 8 s on 4 vCPUs (AMD EPYC).", "Our DFT code, r²SCAN DFPT Γ-point phonons, permittivity and Born charges with their ground state (8 atoms, 100 k-points, further k-points of its own for the field's response): 32 s on 16 vCPUs (AMD EPYC).", "pydefect, finite-size charge corrections, 14 runs: 2 to 3 s each on 4 vCPUs (AMD EPYC), summing to 29 s.", "Its runs, timed or not, include those on the perfect crystal, and any on an element, but not those behind its hull of competing phases."]}}